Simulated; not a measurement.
{"formula": "Sc4RuGa3", "space_group": "P4/mmm", "property": "optical response and colour of a metal", "method": {"name": "r²SCAN", "program": "dft", "known_error": "In our tests on 21 metals, its reflectance near 633 nm missed the measured one by 4 percentage points in the median, but by 19 to 28 in copper, TiN and AuAl₂, and in an earlier test by 38 in VN."}, "notes": ["The spectrum is that of independent particles, without local fields or spin–orbit coupling. The free electrons' damping isn't calculated, but taken as 0.1 eV. The transitions between bands are smeared by 0.1 eV, and their lifetimes, which would smooth peaks and dips, are left out.", "A reflectance is a flat surface's at normal incidence, and the colour is that of its mirror reflection in daylight. They and ε are means over polarisations. The film is free-standing and has that mean ε, and the sunlight is AM1.5G. The sphere is far smaller than the wavelength, and a value for a range is a mean over photon energy.", "The lowest plasmon is taken as the first energy at which ε₁ rises through zero with an ε₂ under 2, or under 5 if that zero is sharp. The strongest peak of energy loss can lie far higher. Over 8 eV ε₁ often grazes zero, so the plasmon can be many eV wide, and another zero could have counted. Its energy hasn't been tested against measurement."], "structure": {"cell": {"a": 3.29, "c": 13.37}, "sites": [["Sc", "2g", 0, 0, 0.1125], ["Sc", "2g", 0, 0, 0.3693], ["Ru", "1c", 0.5, 0.5, 0], ["Ga", "1d", 0.5, 0.5, 0.5], ["Ga", "2h", 0.5, 0.5, 0.2385]], "relaxed_in": "r²SCAN", "starting_structure": "a calculated one from the Alexandria database"}, "values": {"unscreened_plasma_energy_of_free_electrons_eV": 3.39, "least_unscreened_plasma_energy_over_polarisations_eV": 3.04, "polarisation_of_plasmon_and_onset": "across c", "lowest_plasmon_eV": 14.11, "interband_onset_eV": null, "reflectance_percent": {"450 nm": 56, "550 nm": 55, "633 nm": 58, "650 nm": 58}, "permittivity_at_633_nm": {"ε1": 2.1, "ε2": 28}, "interband_ε2": {"0.5 eV": 17, "0.75 eV": 10, "1 eV": 19, "1.25 eV": 29, "1.5 eV": 34, "2 eV": 27, "3 eV": 16, "5 eV": 9.8}, "colour_CIELAB": {"L*": 80, "a*": 2, "b*": 0, "C*": 2}, "sunlight_absorbed_by_an_opaque_piece_percent": 44, "daylight_through_a_10_nm_film_percent": 18, "width_of_hyperbolic_range_eV": 0.0, "absorption_of_a_small_sphere_in_water_um2_per_um3": {"400 to 700 nm": 12, "700 to 1350 nm": 3.1}, "mean_interband_ε2_from_800_to_2500_nm": 21}, "ground_state": {"method": "r²SCAN", "program": "dft", "energy_above_hull_meV_per_atom": 11, "magnetic_order": "none"}, "notes_on_the_results": {"notes": ["The free electrons' plasma energy is 3.39 eV (3.6 across c and 3.0 along c). The plasmon is given for light polarised across c, where the crystal conducts best. That polarisation's ε₁ first rises through zero at 0.64 eV, but with an ε₂ of 12 that is too damped to count as a plasmon. The lowest zero that is sharp, or has little loss, is the plasmon at 14.11 eV.", "Up to 8 eV, the mean ε₂ of the transitions between bands has a local peak of 35 at 1.5 eV. For light polarised across c, the ε₂ of the transitions between bands is already over 1 at 0.3 eV, the lowest energy that is looked at, so no onset is given. A clear window, in which it stays under 1 just above the plasmon, is looked for only where the plasmon lies under 5 eV.", "The absorption of a small sphere of it in water has no strong, clear peak between 0.5 and 5 eV, but rises to 55 μm² per μm³ by 5 eV. The sphere's plasmon needs ε₁ near −3.5 and a small ε₂.", "From 2.43 eV to 2.49 eV, ε₁ is negative for one polarisation and positive for another, and that is the widest of several such stretches. But to count as hyperbolic it has to be larger in size than ε₂ in both, and no such range is 0.05 eV wide. Within that stretch it comes nearest at 2.47 eV, where ε is 0.60 + 25i across c and −0.36 + 20i along c."]}, "run_times": {"this_property": ["r²SCAN single point with independent-particle optics (8 atoms, 392 k-points, 68 empty bands): 19 min on 4 vCPUs (AMD EPYC)."]}}